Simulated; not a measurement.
{"formula": "Cs2NaGaP2", "space_group": "Ibam", "property": "band gap", "method": {"name": "HSE06, without phonons or spin–orbit coupling, but for the values that name the coupling", "program": "dft", "known_error": "In our tests on 150 semiconductors to which it gave 1 to 4 eV, HSE06 missed the measured gap by 0.3 eV on average, and was up to about 1 eV too narrow in ionic ones."}, "notes": ["HSE06's band edges were sought on its k-mesh, at points where the ground state's bands lie at or near their edges, and where its own levels pointed to a narrower gap. So a place that symmetry doesn't fix is usually taken from those bands, and is only rough.", "Coordinates of k are in the reciprocal axes of the conventional cell."], "values": {"band_gap_eV": 2.16, "gap_type": "indirect", "valence_top_at": "near k = (0, 0.89, 0.1)", "conduction_bottom_at": "Γ", "least_direct_gap_eV": 2.21, "least_direct_gap_at": "Γ", "band_gap_with_spin_orbit_eV": 2.15}, "structure": {"cell": {"a": 6.705, "b": 15.879, "c": 6.444}, "sites": [["Cs", "8j", 0.2311, 0.1744, 0], ["Na", "4a", 0, 0, 0.25], ["Ga", "4b", 0.5, 0, 0.25], ["P", "8j", 0.1978, 0.4186, 0]], "relaxed_in": "r²SCAN+rVV10", "starting_structure": "a calculated one from the Materials Project"}, "ground_state": {"method": "r²SCAN+rVV10", "program": "dft", "energy_above_hull_meV_per_atom": 0, "band_gap_eV": 1.69, "magnetic_order": "none"}, "notes_on_the_results": {"notes": ["The gap with spin–orbit coupling is HSE06's, less the 0.01 eV that the coupling takes from the gap in r²SCAN on this structure."]}, "run_times": {"this_property": ["HSE06 single point with band energies (12 atoms, 32 k-points, bands at 9 k-points): 26 s on 16 vCPUs (Intel Xeon).", "r²SCAN single point, 2 runs (12 atoms): 7 s (32 k-points) and 12 s (120 k-points) on 4 vCPUs (Intel Xeon).", "r²SCAN single point with band energies (12 atoms, 32 k-points, bands at 60 k-points): 8 s on 16 vCPUs (Intel Xeon).", "r²SCAN single point with band energies, 2 runs (12 atoms, 32 k-points): 13 s (bands at 11 k-points) and 16 s (bands at 26 k-points) on 4 vCPUs (Intel Xeon).", "r²SCAN+SOC single point with band energies (12 atoms, 32 k-points, with a search for the band edges over many further k-points): 23 s on 16 vCPUs (Intel Xeon).", "Together these used 18 vCPU-minutes.", "Of these, the runs added for a study of the band edges with spin–orbit coupling (methods run: r²SCAN, r²SCAN+SOC) used 11 vCPU-minutes.", "A calculation may also rest on runs that weren't added for it."]}}